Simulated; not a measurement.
{"formula": "Rb2PdF4", "space_group": "P4/mmm", "property": "orbital make-up of the electronic states", "method": {"name": "r²SCAN, with Löwdin's projections of the states", "program": "our DFT code", "known_error": "In our tests on 61 crystals, our DFT code and VASP agreed within 0.05 eV on a centre and 1 point on a share nine times in ten, but another choice of orbitals often changes a share by 10 to 60% of itself, and typically moves a centre by 0.1 eV, or by 0.3 for an early metal's d and 0.7 for a metal's p."}, "notes": ["Our DFT code projects the states on free atoms' orbitals, made orthogonal by Löwdin's method, and our own script averages over energy, so counts and shares are approximate.", "A shell's centre is the mean energy of the middle 80% of its filled states, over all its element's atoms, and its marks are the means around their 10% and 90% points. Its count includes its share of the bonds, so a formally empty shell has one too.", "What a shell has below the lowest energy that is counted, as in the 2s bands of N, O and F, is left out, so its count can be short.", "Energies are from the valence-band top, and states are counted down to −12 eV, or −17 for Rb 4p. A shell may have gaps between its marks, so its centre is a mean and needn't be a level. Weight in a distant band can pull a mark far out, and the centre too.", "The shares of the highest filled and the lowest empty state are means over any states that are degenerate with them. Those within 0.3 eV can differ, since a flatter band nearby can outweigh that state.", "The rest of the states lies in shells that aren't named, such as most elements' outer s, or in no orbital, as between the atoms. Most metals' empty p shells aren't projected on, so their neighbours' counts and shares take in part of that weight.", "These states are calculated without spin–orbit coupling, which would split Rb 4p.", "The remaining notes are on the crystal's structure and ground state.", "In our tests on compounds of Rh, Ir, Pd, Pt or Au with oxygen or a halogen, the gap in r²SCAN was typically 30 to 50% narrower than HSE06's, which may itself be too wide."], "values": {"filled_shells": {"Rb 4p": {"electrons_per_atom": 6.0, "centre_eV": -9.36, "lower_mark_eV": -9.6, "upper_mark_eV": -9.0}, "Pd 4d": {"electrons_per_atom": 8.4, "centre_eV": -1.67, "lower_mark_eV": -5.3, "upper_mark_eV": -0.5}, "F 2p": {"electrons_per_atom": 5.7, "centre_eV": -3.85, "lower_mark_eV": -5.4, "upper_mark_eV": -2.2}}, "shares_within_0.3_eV_of_the_valence_band_top_percent": {"Pd 4d": 82, "F 2p": 10, "the rest": 9}, "shares_within_0.3_eV_of_the_conduction_band_bottom_percent": {"Pd 4d": 60, "F 2p": 35, "the rest": 5}, "shares_of_the_highest_filled_state_percent": {"Pd 4d": 82, "F 2p": 10, "the rest": 8}, "shares_of_the_lowest_empty_state_percent": {"Pd 4d": 61, "F 2p": 33, "the rest": 6}}, "structure": {"cell": {"a": 6.313, "c": 3.664}, "sites": [["Rb", "2e", 0, 0.5, 0.5], ["Pd", "1a", 0, 0, 0], ["F", "4j", 0.2207, 0.2207, 0]], "relaxed_in": "r²SCAN", "starting_structure": "a calculated one, made by putting other elements into a structure from the Materials Project or the Crystallography Open Database and relaxing it with the learned potential PET-OMat"}, "ground_state": {"method": "r²SCAN", "program": "our DFT code", "energy_above_hull_meV_per_atom": 0, "magnetic_order": "none"}, "notes_on_the_results": {"notes": ["The highest energy at which Rb 4p holds most of the states is −8.90 eV, and the next band begins 3.00 eV above that."]}, "run_times": {"this_property": ["Our DFT code, r²SCAN single point with density of states (7 atoms, 112 k-points, 1,215-point k-mesh for the density of states): 30 s on 4 vCPUs (Intel Xeon)."]}}